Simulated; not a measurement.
{"formula": "TaFe2B2", "space_group": "P2_1/m", "property": "plasma frequency and Fermi velocity", "method": {"name": "r²SCAN", "program": "The DFT code and BoltzTraP2 26.3.1", "known_error": "In our tests on 28 metals, its plasma frequencies missed the measured ones by 13% in the median and were mostly too high, most of all in the magnets Fe and FeSn, at 1.7 and 2.6 times the measured."}, "notes": ["BoltzTraP2 interpolated the bands from 546 irreducible k-points. The sums over the Fermi surface are at 300 K, without spin–orbit coupling. The plasma frequency is Drude's, unscreened. All electrons are taken to have one mean free path λ, which isn't calculated. Correlations that make electrons heavier are left out.", "These are the figures of the magnetic order that is given, and can change much with that order.", "The remaining notes are on the crystal's structure and ground state.", "r²SCAN puts the magnetic metals Cr, Fe and Co too low in energy beside many of their compounds, so one that has been made can seem unstable, most of all where that element is among its competing phases.", "r²SCAN can give a metal moments that are too large, or that the real one lacks, and can choose the wrong order."], "caution": "The crystal's structure or ground state is in some doubt; see the notes after the results.", "structure": {"cell": {"a": 3.752, "b": 3.014, "c": 8.82, "beta": 95.99}, "sites": [["Ta", "2e", 0.1863, 0.25, 0.2442], ["Fe", "2e", 0.3505, 0.25, 0.9009], ["Fe", "2e", 0.7505, 0.25, 0.5025], ["B", "2e", 0.29, 0.25, 0.6646], ["B", "2e", 0.8689, 0.25, 0.9793]], "relaxed_in": "r²SCAN", "starting_structure": "a calculated one from the Alexandria database"}, "values": {"plasma_frequency_eV": 2.76, "rms_fermi_velocity_1e5_m_per_s": 2.5, "resistivity_times_mean_free_path_1e-16_ohm_m2": 18.0, "lowest_plasma_frequency_eV": 2.31, "highest_plasma_frequency_eV": 3.24, "resistivity_times_mean_free_path_along_best_axis_1e-16_ohm_m2": 13.7, "resistivity_times_mean_free_path_along_worst_axis_1e-16_ohm_m2": 24.6, "spin_polarisation_of_current_percent": 11}, "ground_state": {"method": "r²SCAN", "program": "dft", "energy_above_hull_meV_per_atom": 145, "magnetic_order": "ferrimagnetic", "kind_of_order_is_decided_in_this_method": false}, "notes_on_the_results": {"notes": ["The plasma frequency is 3.24 eV along a, 2.65 along b and 2.31 normal to the ab plane, with a root mean square of 2.76.", "The resistivity times λ is 13.7 × 10⁻¹⁶ Ω m² along a, 19.1 along b and 24.6 normal to the ab plane, with a harmonic mean of 18.0.", "The mean plasma frequency is 2.05 eV for the majority spin and 1.84 eV for the minority spin, which add in squares. In these sums the two spins have 0.18 and 0.28 states per eV and atom, with root-mean-square velocities of 2.98 and 2.14 × 10⁵ m/s. With one relaxation time, the current's spin polarisation is 11%, in favour of the majority spin.", "The remaining notes are on the crystal's structure and ground state.", "Another structure of this formula, one from Alexandria in space group I4/mmm, lies 90 meV per atom below the crystal.", "The magnetic order is undecided, since the lowest states are too close to rank with confidence."]}, "run_times": {"this_property": ["r²SCAN single point with band energies, 3 runs (10 atoms, 880 k-points, spin-polarised): from 25 s (bands at 204 k-points) to 64 s (bands at 546 k-points) on 16 vCPUs (Intel Xeon), summing to 1.9 min.", "BoltzTraP2, band interpolation and Boltzmann transport, 2 runs (10 atoms, 11 bands): 6 s (204 irreducible k-points) and 6 s (546 irreducible k-points) on 4 vCPUs (Intel Xeon).", "Together these used 31 vCPU-minutes."]}}